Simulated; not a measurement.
{"formula": "SiC", "crystal": "4H-SiC", "space_group": "P6_3mc", "property": "how much a point defect lowers the lattice thermal conductivity", "of": {"defect": "Li on Si's site", "site": "2a (0, 0, 0)", "charge": 0, "unpaired_electrons": 3, "guest's_distance_from_that_site_in_r²SCAN_Å": 0.05, "masses_amu": {"Li": 6.9, "Si": 28.1}, "1e20_per_cm3_as_percent_of_the_atoms": 0.1}, "series": ["Defects on Si's site in 4H-SiC, at a charge of 0, as scatterers of heat", "Li on Si's site in 4H-SiC, at each charge, as a scatterer of heat", "Li on Si's site in different crystals, at a charge of 0, as a scatterer of heat"], "method": {"programs": "VASP 6.6.1 for the forces, phono3py 4.13 for three-phonon scattering and the Boltzmann equation, FourPhonon 1.3 for four-phonon scattering, and our own scripts for the sum over the three lowest branches, isotope scattering (by Tamura's formula), relaxations, force constants and T-matrix", "steps": ["The defect's spin and starting structure were taken from a separate search of ours in VASP, among several structures. By that search's energies in r²SCAN, set against HSE06's band edges, this is its stable charge for Fermi levels from 0 to 1.29 eV above the valence-band top, in a gap of 3.14 eV.", "It was relaxed in r²SCAN in supercells of 72 and 256 sites, and from r²SCAN's structure in HSE06 and in PBEsol in 72, each at that method's own lattice constants, with its spin held. Since one k-point can distort a defect in the small supercell, r²SCAN relaxed it there with 3 symmetric ones, and the force that one alone then leaves was taken out of the other two methods' relaxations. Its distances and stretching constants are given for the large supercell in r²SCAN, and for the small one in the other two. ", "In each of those, force constants were calculated for the guest and its first neighbours, and for any far-moved or spin-bearing atoms and their neighbours, by moves of ±0.02 Å, with symmetry used for equivalent atoms. In r²SCAN's small supercell that was done for the nearest 18 atoms, out to about the second neighbours, and every method takes the outer ones' part from there. HSE06 and PBEsol take the change from the small supercell to the large one from r²SCAN. Further out, to about 8 Å, the change in the force constants comes from the defect's strain and the pure crystal's third-order constants.", "Each phonon's rate of scattering is the T-matrix's, which holds to all orders for one defect in an endless crystal (after Mingo and others, 2010). It's averaged over the defect's orientations, multiplied by the concentration, and added to the phonon's other rates. A rate that is given for a frequency is a weighted mean over the phonons within about 12% of it, each scaled to it as the fourth power (or within about 20% and as the square, for the pure crystal's). So near a sharp resonance it can be far from the rate at that very frequency. Mass and bonds interfere, so their separate parts don't add up to the whole. A resonance here is a frequency at which one scattering channel's phase shift rises through an odd multiple of π/2, where that channel scatters as strongly as it can. It may be sharp or very broad, and is counted only if the shift goes on by at least 0.1π before it falls back. The shifts are found with the crystal's spectrum smoothed over about 0.2% of its highest frequency, so a resonance that needs a sharper feature of that spectrum, such as a flat band's edge, isn't counted. In 200 tests on coarser grids of frequencies and wavevectors, 96% gave the same result within 3%. In the others the lowest resonance moved by up to 60%, or was found on only one grid.", "The pure crystal was relaxed in each method, at 0 K and with no thermal expansion. HSE06's was relaxed in r²SCAN with the hybrid's change in the forces and stress added, as found in a supercell of 72 atoms.", "Its harmonic force constants come from moving each atom by ±0.02 Å, in r²SCAN in a supercell of 256 atoms. HSE06's and PBEsol's are those, plus the method's own difference from r²SCAN in 72 atoms. Each supercell has one k-point, away from Γ, and a cutoff of 420 eV. The dipoles' long-range part has VASP's Born charges in PBEsol, and the electronic permittivity in r²SCAN from our DFT code. It's multiplied by 1.02 in HSE06 and 0.92 in PBEsol, as fitted to their distant force constants.", "Its third- and fourth-order constants were fitted to the forces in small, randomly shaken supercells, in r²SCAN and in PBEsol. HSE06 has no fit of its own. It takes r²SCAN's, with the third order multiplied by 1.03, the ratio of the two methods' cubic forces in one shaken supercell.", "The conductivity is the lattice's alone, with three-phonon, four-phonon and natural isotope scattering, and is a mean over directions unless one is named. Relaxation times were summed over a mesh of 3,703 wavevectors, except in the three lowest branches, which our own script summed over 6,000 distinct ones that crowd towards Γ. There the three- and four-phonon rates are interpolated, with the three-phonon ones near Γ calculated on meshes two and four times as fine. For longer waves than were calculated, both are taken to fall as the square of the frequency. What the full solution of the Boltzmann equation adds to the relaxation times' result was taken from a mesh of 1,125 wavevectors, and the tunnelling between branches was added."], "known_error": "This method missed our pass mark against measurements at 300 K. For 11 impurities that give few free carriers, r²SCAN's added thermal resistivity is typically off by a factor of 1.6, either way, where the mark was 1.5. The worst three are off by 2.5 to 3, and the conductivity itself typically by 22%. Of 21 pairs of their samples that differ clearly, 15 are in the right order. A twelfth impurity gave no result. The change in the force constants is cut off beyond the nearest atoms, in every method alike. Against r²SCAN's own forces for a frozen sound wave, on ten dopants, that put the bonds' part of the scattering off by about 10% in the middle of the acoustic band, and by a typical factor of 1.5 (2.7 at worst) at the lowest frequencies tested, either way. Against published calculations of 12 defects, r²SCAN's added resistivity is within 40% for nine. For three shallow dopants it's about two to four times smaller than theirs, which we haven't explained."}, "results": {"r²SCAN": {"mean_conductivity_at_300_K_W_per_m_K": {"pure": 412, "1e17 per cm³": 411, "1e18 per cm³": 402, "1e19 per cm³": 338, "1e20 per cm³": 177, "1e21 per cm³": 58.8}, "defects_per_cm3_that_lower_it_by": {"a tenth": 4.7e+18, "half": 6.7e+19}, "with_1e20_defects_per_cm3": {"fall_at_300_K_percent": 57, "added_thermal_resistivity_at_300_K_m_K_per_kW": 3.2, "conductivity_at_300_K_with_part_of_the_scattering_W_per_m_K": {"the change of mass alone": 345, "the change of the bonds alone": 161}, "other_conductivities_W_per_m_K": {"across c, at 300 K": {"pure": 438, "with_defects": 182}, "along c, at 300 K": {"pure": 360, "with_defects": 167}, "at 200 K": {"pure": 898, "with_defects": 286}, "at 400 K": {"pure": 260, "with_defects": 132}, "at 600 K": {"pure": 150, "with_defects": 91.2}, "with boundaries that limit free paths to 20 nm, at 300 K": {"pure": 32.1, "with_defects": 23.3}, "with boundaries that limit free paths to 100 nm, at 300 K": {"pure": 93.8, "with_defects": 47.9}, "with boundaries that limit free paths to 1000 nm, at 300 K": {"pure": 233, "with_defects": 88.6}}, "below_which_half_of_the_heat_is_carried_by_relaxation_times_at_300_K": {"frequency_THz": {"pure": 5.1}, "free_path_nm": {"pure": 700}}, "mean_scattering_rates_of_phonons_at_300_K_per_ns": {"2 THz": {"by_the_defects": 0.64, "by_their_mass_alone": 0.039, "by_their_bonds_alone": 0.64, "in_the_pure_crystal": 1.9}, "3 THz": {"by_the_defects": 3.4, "by_their_mass_alone": 0.19, "by_their_bonds_alone": 4.1, "in_the_pure_crystal": 6.6}, "4 THz": {"by_the_defects": 12, "by_their_mass_alone": 0.58, "by_their_bonds_alone": 52, "in_the_pure_crystal": 6.6}, "6 THz": {"by_the_defects": 110, "by_their_mass_alone": 2.7, "by_their_bonds_alone": 89, "in_the_pure_crystal": 22}, "8 THz": {"by_their_mass_alone": 10, "by_their_bonds_alone": 130, "in_the_pure_crystal": 30}, "12 THz": {"by_the_defects": 110, "by_their_mass_alone": 64, "by_their_bonds_alone": 130, "in_the_pure_crystal": 100}}}, "lowest_resonance": {"frequency_THz": 6.9}, "the_guest's_neighbours": [{"to": "3 C", "distance_Å": 2.08, "stretching_constant_eV_per_Å2": 3.0}, {"to": "1 C", "distance_Å": 2.12, "stretching_constant_eV_per_Å2": 2.2}], "Si's_neighbours_in_the_pure_crystal": [{"to": "4 C", "distance_Å": 1.88, "stretching_constant_eV_per_Å2": 10.2}], "principal_stiffnesses_against_moving_that_atom_alone_eV_per_Å2": {"Li": [3.9, 5.4, 5.4], "Si in the pure crystal": [25.7, 26.7, 26.7]}}, "HSE06": {"mean_conductivity_at_300_K_W_per_m_K": {"pure": 454, "1e17 per cm³": 452, "1e18 per cm³": 440, "1e19 per cm³": 359, "1e20 per cm³": 179, "1e21 per cm³": 57.7}, "defects_per_cm3_that_lower_it_by": {"a tenth": 3.8e+18, "half": 5.4e+19}, "with_1e20_defects_per_cm3": {"fall_at_300_K_percent": 61, "added_thermal_resistivity_at_300_K_m_K_per_kW": 3.4, "conductivity_at_300_K_with_part_of_the_scattering_W_per_m_K": {"the change of mass alone": 374, "the change of the bonds alone": 163}, "other_conductivities_W_per_m_K": {"across c, at 300 K": {"pure": 482, "with_defects": 184}, "along c, at 300 K": {"pure": 396, "with_defects": 169}, "at 200 K": {"pure": 973, "with_defects": 281}, "at 400 K": {"pure": 287, "with_defects": 135}, "at 600 K": {"pure": 165, "with_defects": 94.7}, "with boundaries that limit free paths to 20 nm, at 300 K": {"pure": 33.0, "with_defects": 23.8}, "with boundaries that limit free paths to 100 nm, at 300 K": {"pure": 98.2, "with_defects": 48.5}, "with boundaries that limit free paths to 1000 nm, at 300 K": {"pure": 251, "with_defects": 88.0}}, "below_which_half_of_the_heat_is_carried_by_relaxation_times_at_300_K": {"frequency_THz": {"pure": 5.1}, "free_path_nm": {"pure": 820}}, "mean_scattering_rates_of_phonons_at_300_K_per_ns": {"2 THz": {"by_the_defects": 0.72, "by_their_mass_alone": 0.039, "by_their_bonds_alone": 0.74, "in_the_pure_crystal": 1.8}, "3 THz": {"by_the_defects": 3.9, "by_their_mass_alone": 0.19, "by_their_bonds_alone": 5.2, "in_the_pure_crystal": 6.0}, "4 THz": {"by_the_defects": 14, "by_their_mass_alone": 0.58, "in_the_pure_crystal": 5.9}, "6 THz": {"by_their_mass_alone": 2.7, "by_their_bonds_alone": 72, "in_the_pure_crystal": 20}, "8 THz": {"by_the_defects": 160, "by_their_mass_alone": 10, "by_their_bonds_alone": 130, "in_the_pure_crystal": 30}, "12 THz": {"by_the_defects": 110, "by_their_mass_alone": 64, "by_their_bonds_alone": 140}}}, "lowest_resonance": {"frequency_THz": 6.5}, "the_guest's_neighbours": [{"to": "3 C", "distance_Å": 2.06, "stretching_constant_eV_per_Å2": 3.1}, {"to": "1 C", "distance_Å": 2.12, "stretching_constant_eV_per_Å2": 2.3}], "Si's_neighbours_in_the_pure_crystal": [{"to": "4 C", "distance_Å": 1.88, "stretching_constant_eV_per_Å2": 10.7}], "principal_stiffnesses_against_moving_that_atom_alone_eV_per_Å2": {"Li": [3.9, 5.2, 5.4], "Si in the pure crystal": [26.3, 27.4, 27.4]}}, "PBEsol": {"mean_conductivity_at_300_K_W_per_m_K": {"pure": 415, "1e17 per cm³": 413, "1e18 per cm³": 403, "1e19 per cm³": 334, "1e20 per cm³": 169, "1e21 per cm³": 55.5}, "defects_per_cm3_that_lower_it_by": {"a tenth": 4.3e+18, "half": 5.9e+19}, "with_1e20_defects_per_cm3": {"fall_at_300_K_percent": 59, "added_thermal_resistivity_at_300_K_m_K_per_kW": 3.5, "conductivity_at_300_K_with_part_of_the_scattering_W_per_m_K": {"the change of mass alone": 344, "the change of the bonds alone": 152}, "other_conductivities_W_per_m_K": {"across c, at 300 K": {"pure": 440, "with_defects": 174}, "along c, at 300 K": {"pure": 363, "with_defects": 159}, "at 200 K": {"pure": 888, "with_defects": 267}, "at 400 K": {"pure": 262, "with_defects": 127}, "at 600 K": {"pure": 151, "with_defects": 88.8}, "with boundaries that limit free paths to 20 nm, at 300 K": {"pure": 31.6, "with_defects": 22.7}, "with boundaries that limit free paths to 100 nm, at 300 K": {"pure": 92.0, "with_defects": 46.0}, "with boundaries that limit free paths to 1000 nm, at 300 K": {"pure": 230, "with_defects": 85.0}}, "below_which_half_of_the_heat_is_carried_by_relaxation_times_at_300_K": {"frequency_THz": {"pure": 4.9}, "free_path_nm": {"pure": 850}}, "mean_scattering_rates_of_phonons_at_300_K_per_ns": {"2 THz": {"by_the_defects": 0.78, "by_their_mass_alone": 0.044, "by_their_bonds_alone": 0.79, "in_the_pure_crystal": 2.2}, "3 THz": {"by_the_defects": 4.1, "by_their_mass_alone": 0.22, "by_their_bonds_alone": 5.2, "in_the_pure_crystal": 6.0}, "4 THz": {"by_the_defects": 15, "by_their_mass_alone": 0.67, "in_the_pure_crystal": 5.8}, "6 THz": {"by_the_defects": 160, "by_their_mass_alone": 3.1, "by_their_bonds_alone": 78, "in_the_pure_crystal": 23}, "8 THz": {"by_the_defects": 160, "by_their_mass_alone": 13, "by_their_bonds_alone": 150, "in_the_pure_crystal": 35}, "12 THz": {"by_their_mass_alone": 74, "by_their_bonds_alone": 140, "in_the_pure_crystal": 100}}}, "lowest_resonance": {"frequency_THz": 6.4}, "the_guest's_neighbours": [{"to": "3 C", "distance_Å": 2.07, "stretching_constant_eV_per_Å2": 3.0}, {"to": "1 C", "distance_Å": 2.12, "stretching_constant_eV_per_Å2": 2.3}], "Si's_neighbours_in_the_pure_crystal": [{"to": "4 C", "distance_Å": 1.89, "stretching_constant_eV_per_Å2": 10.3}], "principal_stiffnesses_against_moving_that_atom_alone_eV_per_Å2": {"Li": [3.8, 5.2, 5.3], "Si in the pure crystal": [24.6, 25.6, 25.6]}}}, "structure": {"host": {"cell_in_Å": {"r²SCAN": {"a": 3.076, "c": 10.071}, "HSE06": {"a": 3.069, "c": 10.048}, "PBEsol": {"a": 3.079, "c": 10.08}}, "sites_in_r²SCAN": [["Si", "2a", 0.0, 0.0, 0.0], ["Si", "2b", 0.3333, 0.6667, 0.25], ["C", "2a", 0.0, 0.0, 0.1874], ["C", "2b", 0.3333, 0.6667, 0.4381]], "starting_structure": "a calculated one from the Alexandria database"}, "the_guest's_place_in_r²SCAN_as_fractions_of_the_cell": [0.995, 0.997, 0.995], "nearby_atoms_in_r²SCAN_in_Å_from_the_guest_with_x_along_a_and_y_in_the_plane_of_a_and_b": [["Li", 0.0, 0.0, 0.0], ["C", 1.71, 0.99, -0.63], ["C", -1.71, 1.0, -0.64], ["C", 0.01, -1.98, -0.64], ["C", 0.01, 0.01, 2.12], ["Si", 1.56, 0.9, -2.47], ["Si", -1.54, 0.9, -2.48], ["Si", 0.01, -1.78, -2.48], ["C", 0.01, 0.01, -3.08], ["Si", -3.08, -0.01, 0.06], ["Si", -1.55, -2.66, 0.06], ["Si", -1.53, 2.69, 0.06], ["Si", 1.56, -2.66, 0.06], ["Si", 3.09, 0.0, 0.06], ["Si", 1.54, 2.68, 0.06], ["Si", -1.54, -0.88, 2.57], ["Si", 0.01, 1.8, 2.57], ["Si", 1.56, -0.88, 2.57]]}, "notes": {"on all the methods": ["These values are for this defect alone, spread at random, with no clusters or precipitates. The higher concentrations may be far more than the crystal can dissolve.", "Scattering by the defect's spin, or by its hopping between equivalent distortions, is left out.", "Spin–orbit coupling is left out.", "In r²SCAN, the added resistivity at 1e20 per cm³ changes by 2.9% without the finest mesh of wavevectors, by relaxation times, and by 27% if the second neighbours' own force constants come from the strain alone. So the change in the bonds reaches far, and some of it probably lies beyond the atoms that were moved.", "In the small supercell, one k-point leaves a force of up to 0.20 eV/Å in r²SCAN on the structure that was relaxed with several. So the defect feels its periodic images strongly there, and the other methods' differences from r²SCAN are less sure.", "The pure crystal's own force constants and scattering rates were calculated once beforehand, in 392 core-hours, which the runs below leave out."]}, "run_times": ["r²SCAN relaxation in VASP, 3 runs (72 to 256 atoms): 439 to 3,129 s each on 32 vCPUs (AMD EPYC, Intel Xeon).", "r²SCAN relaxation in VASP (72 atoms): 127 s on 16 vCPUs (AMD EPYC).", "r²SCAN force constants in VASP, 3 runs (72 atoms): 1,138 to 1,756 s each on 16 vCPUs (AMD EPYC).", "the change in the force constants, and the supercell's stability, 4 runs: 2 to 3 s each on 4 vCPUs (AMD EPYC, Intel Xeon).", "r²SCAN force constants in VASP, 4 runs (256 atoms): 2,112 to 4,946 s each on 32 vCPUs (AMD EPYC, Intel Xeon).", "the T-matrix, and the Boltzmann equation in phono3py, 3 runs: 247 to 337 s each on 16 vCPUs (AMD EPYC, Intel Xeon).", "the scattering's phase shifts, for any resonances, 3 runs: 90 to 94 s each on 16 vCPUs (AMD EPYC).", "HSE06 relaxation in VASP (72 atoms): 694 s on 16 vCPUs (AMD EPYC).", "HSE06 single point, with the orbitals' phases, in VASP (72 atoms): 323 s on 16 vCPUs (AMD EPYC).", "HSE06 force constants in VASP, 2 runs (72 atoms): 1,309 to 1,457 s each on 16 vCPUs (AMD EPYC, Intel Xeon).", "PBEsol relaxation in VASP (72 atoms): 189 s on 16 vCPUs (AMD EPYC).", "PBEsol force constants in VASP (72 atoms): 860 s on 16 vCPUs (AMD EPYC)."]}